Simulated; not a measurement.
{"formula": "CoAu2InO6", "space_group": "C2/c", "property": "orbital make-up of the electronic states", "method": {"name": "r²SCAN+U (U = 2.3 eV on Co), with Löwdin's projections of the states", "program": "our DFT code", "known_error": "In our tests on eleven compounds of Cr to Ni, VASP's U, which acts on other orbitals than our DFT code's, gave the d states 1 to 9 points more of the valence edge, in one made the lowest empty state another band's, and moved the d states' centre up by up to 0.4 eV and the anion's p down by up to 0.6 in the five where those were compared, while another choice of orbitals often changes a share by 10 to 60% of itself."}, "notes": ["Our DFT code projects the states on free atoms' orbitals, made orthogonal by Löwdin's method, and our own script averages over energy, so counts and shares are approximate.", "A shell's centre is the mean energy of the middle 80% of its filled states, over all its element's atoms, and its marks are the means around their 10% and 90% points. Its count includes its share of the bonds, so a formally empty shell has one too.", "What a shell has below the lowest energy that is counted, as in the 2s bands of N, O and F, is left out, so its count can be short.", "Energies are from the valence-band top, and states are counted down to −12 eV, or −17 for In 5s. A shell may have gaps between its marks, so its centre is a mean and needn't be a level. Weight in a distant band can pull a mark far out, and the centre too.", "The U lowers the filled states of the shell that it acts on and raises the empty ones, so these figures depend on its size.", "The shares of the highest filled and the lowest empty state are means over any states that are degenerate with them. Those within 0.3 eV can differ, since a flatter band nearby can outweigh that state.", "The rest of the states lies in shells that aren't named, such as most elements' outer s, or in no orbital, as between the atoms. Most metals' empty p shells aren't projected on, so their neighbours' counts and shares take in part of that weight.", "These states are calculated without spin–orbit coupling, which would split Au 5d and In 5p.", "The remaining notes are on the crystal's structure and ground state.", "In a compound of low-spin Fe, Co or Ni without moments, the gap in r²SCAN+U can be too wide as well as too narrow."], "values": {"filled_shells": {"Co 3d": {"electrons_per_atom": 7.1, "centre_eV": -2.44, "lower_mark_eV": -5.1, "upper_mark_eV": -1.0}, "Au 5d": {"electrons_per_atom": 8.8, "centre_eV": -4.04, "lower_mark_eV": -6.9, "upper_mark_eV": -1.2}, "In 5s": {"electrons_per_atom": 0.6, "centre_eV": -5.24, "lower_mark_eV": -7.3, "upper_mark_eV": -1.9}, "In 5p": {"electrons_per_atom": 0.7, "centre_eV": -3.97, "lower_mark_eV": -6.8, "upper_mark_eV": -1.1}, "O 2p": {"electrons_per_atom": 4.9, "centre_eV": -3.52, "lower_mark_eV": -6.8, "upper_mark_eV": -0.8}}, "shares_within_0.3_eV_of_the_valence_band_top_percent": {"O 2p": 68, "Au 5d": 29, "Co 3d": 1, "the rest": 2}, "shares_within_0.3_eV_of_the_conduction_band_bottom_percent": {"Co 3d": 35, "O 2p": 29, "Au 5d": 25, "In 5p": 1, "In 5s": 1, "the rest": 9}, "shares_of_the_highest_filled_state_percent": {"O 2p": 61, "Au 5d": 36, "Co 3d": 1, "the rest": 2}, "shares_of_the_lowest_empty_state_percent": {"Co 3d": 34, "O 2p": 29, "Au 5d": 26, "In 5s": 2, "In 5p": 1, "the rest": 8}}, "structure": {"cell": {"a": 11.882, "b": 7.233, "c": 5.523, "beta": 105.43}, "sites": [["Co", "4e", 0, 0.1022, 0.25], ["Au", "8f", 0.2491, 0.356, 0.2608], ["In", "4e", 0, 0.6515, 0.25], ["O", "8f", 0.0794, 0.3004, 0.1425], ["O", "8f", 0.0806, 0.0883, 0.6147], ["O", "8f", 0.1788, 0.3938, 0.7317]], "relaxed_in": "r²SCAN+U (U = 2.3 eV on Co)", "starting_structure": "a calculated one from the Alexandria database"}, "ground_state": {"method": "r²SCAN+U", "program": "our DFT code", "energy_above_hull_meV_per_atom": 80, "magnetic_order": "none"}, "run_times": {"this_property": ["Our DFT code, r²SCAN+U single point with density of states (20 atoms, 80 k-points, 891-point k-mesh for the density of states): 74 s on 16 vCPUs (Intel Xeon)."]}}